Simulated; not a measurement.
{"formula": "Li2(OH)I", "space_group": "Pnma", "property": "point defect", "of": {"defect": "interstitial Li"}, "method": {"name": "HSE06 supercell at one k-point, with the atoms held where r²SCAN left them after a search in PBEsol, and corrected for its size", "program": "VASP 6.6.1, with our DFT code for the band gap and the permittivities, and pydefect 0.10.1 for the correction"}, "notes": ["Charges from +1 to −1 were calculated, in a supercell of 80 atoms whose images lie 12.3 Å apart. There, at one mean-value k-point, away from Γ, VASP relaxed seven defect structures with PBEsol, and then, with r²SCAN, the best at each charge that the defect held. A relaxation stops, often at its first step in the second functional, once it is predicted to gain under 4 meV more in the first or 8 meV in the second, and that gain is counted. One that runs out of steps may have up to 50 meV left. The size correction (after Kumagai and Oba) uses a static permittivity of 4.3 to 5.0 by axis.", "Only its likeliest places were calculated, so a lower one may have been missed. Only the nearest neighbours are listed, so longer bonds may be left out.", "The remaining notes are on the crystal's structure and ground state.", "The gap in r²SCAN is typically 20 to 30% too narrow, by our tests.", "With spin–orbit coupling a gap in r²SCAN is usually too narrow, so it needn't be nearer the real one than the gap without."], "caution": "Some of these results are doubtful; see the notes after them.", "structure": {"cell": {"a": 10.335, "b": 5.556, "c": 6.664}, "sites": [["Li", "8d", 0.1095, 0.0004, 0.061], ["O", "4c", 0.4804, 0.25, 0.4177], ["H", "4c", 0.4499, 0.25, 0.2804], ["I", "4c", 0.3258, 0.25, 0.9154]], "relaxed_in": "r²SCAN", "starting_structure": "a calculated one from the Materials Project"}, "values": {"host_band_gap_eV": 5.45, "stable_charges": [1, 0], "further_charges_may_be_stable": true, "transition_levels": [{"charges": "+1/0", "above_valence_band_eV": null, "below_conduction_band_eV": null}]}, "ground_state": {"method": "r²SCAN", "program": "our DFT code", "energy_above_hull_meV_per_atom": 0, "magnetic_order": "none"}, "notes_on_the_results": {"notes": ["VASP then ran HSE06 on three of the defect's structures and on the perfect cell, with the atoms held. Those are the states that were stable in r²SCAN or might become so, and the hybrid hasn't tested any other charge. The valence-band top is the perfect cell's highest level, moved by r²SCAN's step from its k-point to the true top, and the gap of 5.4 eV is HSE06's by our DFT code. These values leave out spin–orbit coupling, which narrows the ground state's gap by 0.24 eV.", "As the Fermi level rises through the gap, the defect's charge goes from +1 to 0. (+1/0) isn't settled: at a charge of 0, the study in r²SCAN, with self-interaction taken out, traps its electron, and the hybrid binds it less than that study does, and by under 0.6 eV if at all, on a structure from that study. It isn't known whether the defect can turn negative.", "Counting from the valence-band top, the study from r²SCAN's energies, in the same gap, has (+1/0) at 4.37 eV. That study's energy at a charge of 0 isn't plain r²SCAN's, whose self-interaction tends to spread a carrier. The trapped electron's energy is taken from its orbital, as calculated in the same structure without that carrier. Not all of that study's levels are settled.", "At a charge of +1, it has 4 I at 2.83 to 2.93 Å, 3 H at 2.93 to 3.21 Å and 2 Li at 3.34 Å.", "With self-interaction taken out, the study in r²SCAN traps an electron 1.08 eV from the conduction-band bottom, at a charge of 0. Methods can differ by half an eV or more on such a carrier, even on one structure.", "These further numbers aren't settled. A state at a charge of 0 isn't counted, since a carrier is bound less than in r²SCAN with its self-interaction taken out. If it is counted, then by HSE06's own states, at +1 and 0, (+1/0) lies 0.57 eV below the conduction-band bottom.", "No starting structure put a second electron into the first one's distortion, so a state with two may lie lower than any here, which would deepen its level or add one.", "HSE06 often makes so wide a gap too narrow, by a few tenths of an eV or, in the widest, by over 2 eV, so levels may lie further from one edge or both than is given, and one just inside the true gap may be missed.", "The remaining notes are on the crystal's structure and ground state.", "The competing phase LiI in space group P6_3mc has its ions in tetrahedra, and isn't the usual form, which is rock salt."], "on_the_method": {"known_error": "This sort of defect wasn't checked systematically, but donors' levels deeper than 0.1 eV were 0.3 eV from measured ones on average, and anion vacancies' 0.5 eV."}}, "run_times": {"this_property": ["Our DFT code, r²SCAN single point (20 atoms, 24 k-points): 11 s on 4 vCPUs (AMD EPYC).", "Our DFT code, HSE06 single point with band energies (20 atoms, 18 k-points, bands at 2 k-points): 52 s on 16 vCPUs (AMD EPYC).", "Our DFT code, r²SCAN single point with band energies (20 atoms, 64 k-points, bands at 4 k-points): 17 s on 4 vCPUs (AMD EPYC).", "Our DFT code, r²SCAN DFPT Γ-point phonons, permittivity and Born charges with their ground state (20 atoms, 24 k-points, further k-points of its own for the field's response): 28 s on 16 vCPUs (AMD EPYC).", "pydefect, finite-size charge corrections, 13 runs: 2 to 4 s each on 4 vCPUs, summing to 34 s.", "Its runs, timed or not, include those on the perfect crystal, and the semilocal search for the defect's structures."]}}